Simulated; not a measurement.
{"series": "added H, on bare Ni(111)", "what_changes": "the coverage", "about": "These values are gathered from the members' own records, and the series may have further members that aren't given here. A pair of members is compared in the methods that have both. The methods disagree on it if two put it in opposite orders, each by more than any stated margin, and it's otherwise too close to tell if one is within that margin. Signs are counted likewise. A percentage is null where the mean size is within the margin. Agreement between methods doesn't show that they're right.", "quantities": [{"quantity": "the mean energy of 1/2 H₂(g) → H(surface), in eV", "methods_and_checks": ["r²SCAN+rVV10, on the lowest structures that a search on learned potentials and DFT's relaxations found. A mean or a change counts from the starting surface. The cell keeps the untreated lattice, so a modified layer can be strained. Energies have no zero-point, thermal or spin–orbit terms, and none is a barrier. Against measurements, r²SCAN+rVV10 overbound atoms on metals by a mean 12% of their bonds (28% for halogens), where RPBE erred by 5%, and its shifts of levels were off by 38%. Both missed our marks."], "members": [{"member": "1.6 per nm², or 1/12 for each (1×1) cell of the unreconstructed face", "note": "The added atoms lie on the surface, and break none of its back bonds.", "r²SCAN+rVV10": -0.53, "RPBE": -0.36, "rev-vdW-DF2": -0.53}, {"member": "4.8 per nm², or 1/4 for each (1×1) cell of the unreconstructed face", "note": "The added atoms lie on the surface, and break none of its back bonds. Its own record lists a doubt.", "r²SCAN+rVV10": -0.55, "RPBE": -0.36, "rev-vdW-DF2": -0.54}, {"member": "6.4 per nm², or 1/3 for each (1×1) cell of the unreconstructed face", "note": "The added atoms lie on the surface, and break none of its back bonds. Its own record lists a doubt.", "r²SCAN+rVV10": -0.56, "RPBE": -0.37, "rev-vdW-DF2": -0.54}, {"member": "9.6 per nm², or 1/2 for each (1×1) cell of the unreconstructed face", "note": "The added atoms lie on the surface, and break none of its back bonds. Its own record lists a doubt.", "r²SCAN+rVV10": -0.59, "RPBE": -0.39, "rev-vdW-DF2": -0.56}, {"member": "14.4 per nm², or 3/4 for each (1×1) cell of the unreconstructed face", "note": "The added atoms lie on the surface, and break none of its back bonds. Its own record lists a doubt.", "r²SCAN+rVV10": -0.56, "RPBE": -0.33, "rev-vdW-DF2": -0.52}, {"member": "19.2 per nm², or 1 for each (1×1) cell of the unreconstructed face", "note": "The added atoms lie on the surface, and break none of its back bonds. Its own record lists a doubt.", "r²SCAN+rVV10": -0.56, "RPBE": -0.32, "rev-vdW-DF2": -0.51}, {"member": "28.9 per nm², or 3/2 for each (1×1) cell of the unreconstructed face", "note": "Back bonds broken in the cell: 0. Added atoms that lie beneath a neighbour: 6. Its own record lists a doubt.", "r²SCAN+rVV10": -0.36, "RPBE": -0.13, "rev-vdW-DF2": -0.31}], "agreement": {"margin": 0.03, "RPBE against r²SCAN+rVV10": {"on_each_member's_sign": {"agree": 7, "disagree": 0}, "on_each_pair's_order": {"agree": 6, "disagree": 0, "too_close_to_tell": 15}, "mean_difference": 0.207, "mean_absolute_difference_as_percent_of_the_mean_size": 39.1, "mean_absolute_difference_in_changes_between_members_as_percent_of_their_mean_size": 43.4}, "rev-vdW-DF2 against r²SCAN+rVV10": {"on_each_member's_sign": {"agree": 7, "disagree": 0}, "on_each_pair's_order": {"agree": 6, "disagree": 0, "too_close_to_tell": 15}, "mean_difference": 0.0286, "mean_absolute_difference_as_percent_of_the_mean_size": 5.4, "mean_absolute_difference_in_changes_between_members_as_percent_of_their_mean_size": 32.9}}}, {"quantity": "the change of the work function, in eV", "methods_and_checks": [{"for": ["1.6 per nm², or 1/12 for each (1×1) cell of the unreconstructed face", "4.8 per nm², or 1/4 for each (1×1) cell of the unreconstructed face", "6.4 per nm², or 1/3 for each (1×1) cell of the unreconstructed face", "9.6 per nm², or 1/2 for each (1×1) cell of the unreconstructed face", "14.4 per nm², or 3/4 for each (1×1) cell of the unreconstructed face", "19.2 per nm², or 1 for each (1×1) cell of the unreconstructed face"], "about": "r²SCAN+rVV10, on the lowest structures that a search on learned potentials and DFT's relaxations found. A mean or a change counts from the starting surface. The cell keeps the untreated lattice, so a modified layer can be strained. Energies have no zero-point, thermal or spin–orbit terms, and none is a barrier. Against measurements, r²SCAN+rVV10 overbound atoms on metals by a mean 12% of their bonds (28% for halogens), where RPBE erred by 5%, and its shifts of levels were off by 38%. Both missed our marks."}, {"for": ["28.9 per nm², or 3/2 for each (1×1) cell of the unreconstructed face"], "about": "r²SCAN+rVV10, on the lowest structures that a search on learned potentials and DFT's relaxations found. A mean or a change counts from the starting surface. The cell keeps the untreated lattice, so a modified layer can be strained. Energies have no zero-point, thermal or spin–orbit terms, and none is a barrier. Against measurements, r²SCAN+rVV10 overbound atoms on metals by a mean 12% of their bonds (28% for halogens), where RPBE erred by 5%, and its shifts of levels were off by 38%. Both missed our marks. A rebuilt layer's shift of levels depends on the structure that its search ended in, which all the methods share. In 76 such layers a second search moved it by a mean 22% (0.24 eV) in r²SCAN+rVV10, and by up to 2 eV, with a change of sign. It moved 78 plain overlayers' shifts by a mean 4%, and seven of those by 0.05 to 0.5 eV."}], "members": [{"member": "1.6 per nm², or 1/12 for each (1×1) cell of the unreconstructed face", "r²SCAN+rVV10": 0.02, "RPBE": 0.01, "rev-vdW-DF2": 0.01}, {"member": "4.8 per nm², or 1/4 for each (1×1) cell of the unreconstructed face", "note": "Its own record lists a doubt.", "r²SCAN+rVV10": 0.1, "RPBE": 0.04, "rev-vdW-DF2": 0.03}, {"member": "6.4 per nm², or 1/3 for each (1×1) cell of the unreconstructed face", "note": "Its own record lists a doubt.", "r²SCAN+rVV10": 0.12, "RPBE": 0.05, "rev-vdW-DF2": 0.02}, {"member": "9.6 per nm², or 1/2 for each (1×1) cell of the unreconstructed face", "note": "Its own record lists a doubt.", "r²SCAN+rVV10": 0.22, "RPBE": 0.09, "rev-vdW-DF2": 0.05}, {"member": "14.4 per nm², or 3/4 for each (1×1) cell of the unreconstructed face", "note": "Its own record lists a doubt.", "r²SCAN+rVV10": 0.24, "RPBE": 0.04, "rev-vdW-DF2": -0.02}, {"member": "19.2 per nm², or 1 for each (1×1) cell of the unreconstructed face", "note": "Its own record lists a doubt.", "r²SCAN+rVV10": 0.15, "RPBE": -0.04, "rev-vdW-DF2": -0.11}, {"member": "28.9 per nm², or 3/2 for each (1×1) cell of the unreconstructed face", "note": "Its own record lists a doubt.", "r²SCAN+rVV10": 0.13, "RPBE": -0.07, "rev-vdW-DF2": -0.14}], "agreement": {"margin": 0.03, "RPBE against r²SCAN+rVV10": {"on_each_member's_sign": {"agree": 4, "disagree": 2, "too_close_to_tell": 1}, "on_each_pair's_order": {"agree": 8, "disagree": 3, "too_close_to_tell": 10}, "mean_difference": -0.123, "mean_absolute_difference_as_percent_of_the_mean_size": 87.8, "mean_absolute_difference_in_changes_between_members_as_percent_of_their_mean_size": 104.3}, "rev-vdW-DF2 against r²SCAN+rVV10": {"on_each_member's_sign": {"agree": 1, "disagree": 2, "too_close_to_tell": 4}, "on_each_pair's_order": {"agree": 5, "disagree": 5, "too_close_to_tell": 11}, "mean_difference": -0.163, "mean_absolute_difference_as_percent_of_the_mean_size": 116.3, "mean_absolute_difference_in_changes_between_members_as_percent_of_their_mean_size": 141.9}}}, {"quantity": "the energy to take off Ni(g), in eV", "methods_and_checks": ["r²SCAN+rVV10. Each value is one local removal from the lowest structure that a search found, with ligands from within 5 Å. What stays behind was only relaxed, so a value is an upper bound, and can jump by several eV between members with the atom that was within reach and how well its hole heals. All the methods share those structures, so their agreement doesn't make such a jump a trend in etching. None has been checked against a measurement. The cell keeps the untreated lattice, so a modified layer can be strained. Energies have no zero-point, thermal or spin–orbit terms, and none is a barrier."], "members": [{"member": "1.6 per nm², or 1/12 for each (1×1) cell of the unreconstructed face", "note": "Bonds cut: 9 Ni–Ni and 1 Ni–H. Its own record lists a doubt.", "r²SCAN+rVV10": 6.16, "RPBE": 5.21, "rev-vdW-DF2": 6.05}, {"member": "4.8 per nm², or 1/4 for each (1×1) cell of the unreconstructed face", "note": "Bonds cut: 9 Ni–Ni and 2 Ni–H. Its own record lists a doubt.", "r²SCAN+rVV10": 6.04, "RPBE": 5.08, "rev-vdW-DF2": 5.93}, {"member": "6.4 per nm², or 1/3 for each (1×1) cell of the unreconstructed face", "note": "Bonds cut: 9 Ni–Ni and 2 Ni–H. Its own record lists a doubt.", "r²SCAN+rVV10": 6.11, "RPBE": 5.15, "rev-vdW-DF2": 5.99}, {"member": "9.6 per nm², or 1/2 for each (1×1) cell of the unreconstructed face", "note": "Bonds cut: 9 Ni–Ni and 2 Ni–H. Its own record lists a doubt.", "r²SCAN+rVV10": 6.18, "RPBE": 5.3, "rev-vdW-DF2": 6.16}, {"member": "14.4 per nm², or 3/4 for each (1×1) cell of the unreconstructed face", "note": "Bonds cut: 9 Ni–Ni and 1 Ni–H. Its own record lists a doubt.", "r²SCAN+rVV10": 5.98, "RPBE": 4.96, "rev-vdW-DF2": 5.9}, {"member": "19.2 per nm², or 1 for each (1×1) cell of the unreconstructed face", "note": "Bonds cut: 9 Ni–Ni and 3 Ni–H. Its own record lists a doubt.", "r²SCAN+rVV10": 6.28, "RPBE": 5.31, "rev-vdW-DF2": 6.19}, {"member": "28.9 per nm², or 3/2 for each (1×1) cell of the unreconstructed face", "note": "Bonds cut: 9 Ni–Ni and 5 Ni–H. Its own record lists a doubt.", "r²SCAN+rVV10": 5.63, "RPBE": 4.8, "rev-vdW-DF2": 5.67}], "agreement": {"margin": 0.03, "all methods": {"on_each_member's_sign": {"agree": 7, "disagree": 0}, "on_each_pair's_order": {"agree": 18, "disagree": 0, "too_close_to_tell": 3}}, "RPBE against r²SCAN+rVV10": {"on_each_member's_sign": {"agree": 7, "disagree": 0}, "on_each_pair's_order": {"agree": 19, "disagree": 0, "too_close_to_tell": 2}, "mean_difference": -0.939, "mean_absolute_difference_as_percent_of_the_mean_size": 15.5, "mean_absolute_difference_in_changes_between_members_as_percent_of_their_mean_size": 30.8}, "rev-vdW-DF2 against r²SCAN+rVV10": {"on_each_member's_sign": {"agree": 7, "disagree": 0}, "on_each_pair's_order": {"agree": 18, "disagree": 0, "too_close_to_tell": 3}, "mean_difference": -0.07, "mean_absolute_difference_as_percent_of_the_mean_size": 1.3, "mean_absolute_difference_in_changes_between_members_as_percent_of_their_mean_size": 27.9}}}]}